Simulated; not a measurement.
{"material": "Pb on AlGaAs₂(110)", "family": "semiconductors under one contact", "design": {"semiconductor": "AlGaAs2", "face": "(110)", "contact": "Pb"}, "name": "Pb on AlGaAs₂(110)", "semiconductor": "AlGaAs2", "semiconductor_face": "(110)", "contact": "Pb", "contact_structure": "fcc", "contact_space_group": "Fm-3m", "spin": "none, so any magnetic order is left out", "terminating_element": null, "segregated_element": null, "method": "Periodic cells of alternating semiconductor and contact, each with two interfaces and its own orientation of the contact, which takes the strain. The learned potential PET-MAD chose each cell's endings and arrangement. Our DFT code then relaxed all but the semiconductor's middle in r²SCAN (PAW, 480 eV). A barrier joins r²SCAN's Fermi level to the bulk's HSE06 band edges through the electrostatic potential in that middle, with spin–orbit coupling in the valence edge. It and the interface energy are means of the cell's two interfaces. The interface energy is against the bulk semiconductor and the strained contact, whose strain energy is the learned potential's, at the chemical potentials given, which are in the middle of any range that is left free, and against the pure element for any added atoms. That with no reservoir has each cell at the potentials that favour it least, of those that the two crystals allow with the difference between the two mixed elements held as given. A relaxation has settled once its forces are under 0.12 eV/Å and the next step promises under 0.03 eV, or once they are under 0.35 eV/Å and two steps have gained under 0.03 eV.", "check_against_measurements": {"summary": "The calculated electron barriers were compared with 84 published values, for cleanly laid metals and a few silicides on 16 semiconductors, and their difference between two semiconductors under one contact was 0.42 eV off (root mean square), or 0.38 eV without two partly finished cases. Diamond, SiC, GaN and ZnO were then set aside, as their barriers had been 0.6 to 1.2 eV off in separate checks of changing the contact, and on the other eleven it was 0.30 eV off, against 0.58 eV for predicting none, with barriers that were 0.16 eV too low on average, and nearly 0.4 eV on ZnS, ZnTe and CdTe. The difference between two contacts on one III–V crystal was worse than predicting none, and so was that between two nitrides or other such compounds on Si or Ge. On Ge, counting a later comparison, six of the seven contacts that were calculated under 0.35 eV measure 0.49 to 0.60. The ordered alloys, InAs, GaSb, AlSb, AlP, BP, BAs, BeTe, CdSe, the polar faces of CdS, compound contacts on any of these but Si and Ge, hole barriers, interface energies and the effect of changing the face are unchecked.", "properties": {"electron barrier": {"bar": "missed, with an error in a change of 0.42 eV, against a bar of 0.40 and 1.50 for predicting no change, once two partly finished cases are counted", "least_change_taken_as_resolved": "0.45 eV"}}, "failed": {"a barrier's change between two contacts on one III–V crystal": "an error in a change of 0.22 eV, against a bar of 0.40 and 0.17 for predicting no change", "a barrier's change between two nitrides or other such compounds on Si or Ge": "an error in a change of 0.36 eV, against a bar of 0.40 and 0.26 for predicting no change"}}, "notes": ["with one cell, the barrier is that of the arrangement found, and another search could give a different one", "arsenic's chemical potential is against its layers as r²SCAN relaxed them, which lie much further apart than in grey arsenic", "every interface is clean and at 0 K; the search lets the outer 3 to 4 Å of each crystal mix, which for a reactive metal can take up most or all of the contact, as that may be only 11 Å thick", "the search is short and can miss the lowest arrangement, and the barriers have no image lowering or band bending", "the k-mesh is shifted to leave out the zone's centre, so states at a band's very edge aren't sampled; a negative barrier means that the Fermi level lies in the band, and its size is rough", "VASP supplied the band edges' small steps from the k-mesh to the true extrema, and the spin–orbit shift", "the two mixed elements' chemical potentials differ as the energies of formation of AlAs and GaAs do, or as nearly as the contact allows", "AlGaAs₂ is an ordered crystal, which stands for the alloy with equal parts", "a parent compound's calculated gap is 0.2 to 0.4 eV too narrow, so this crystal's is probably narrower than the real alloy's"], "caution": "Some of these results are doubtful; see the notes after them.", "electron_barrier_eV": 1.16, "hole_barrier_eV": 0.57, "hse06_band_gap_eV": 1.74, "interface_energy_J_per_m2": 0.62, "interface_energy_with_no_reservoir_J_per_m2": 0.83, "values_are": "means over the cells", "cells_without_a_result": 0, "barrier_standard_error_eV": 0.14, "barrier_standard_error_is": "from the 0.14 eV by which such a contact's cells usually scatter", "chemical_potentials_against_the_elements_eV": {"Al": -0.79, "Ga": -0.45, "As": -0.45, "Pb": 0.0}, "cells": [{"contact_face": "(110)", "contact_strains_percent": [-1.6, -1.8], "area_angstrom2": 68.3, "formula": "Al21As45Ga20Pb30", "electron_barrier_eV": 1.16, "hole_barrier_eV": 0.57, "interface_energy_J_per_m2": 0.62, "k_mesh": [4, 4, 1], "largest_force_eV_per_angstrom": 0.057, "relaxation_settled": true, "thickest_mixed_layer_angstrom": 0.0, "contact_atoms": 30, "contact_atoms_over_3.6_angstrom_from_the_semiconductors": 18, "structure_from_the_learned_potential": {"lattice_angstrom": [[4.015, 5.667, 0.0], [-8.029, 5.667, 0.0], [5.07, 0.027, 43.466]], "species": ["Pb", "Pb", "Pb", "Pb", "Pb", "Pb", "Pb", "As", "As", "As", "Ga", "Al", "Al", "Al", "As", "As", "As", "As", "As", "As", "Ga", "Ga", "Ga", "Al", "Al", "Al", "As", "As", "As", "Ga", "As", "Ga", "As", "Ga", "As", "Al", "Al", "Al", "As", "As", "As", "Ga", "As", "Ga", "As", "Ga", "As", "Al", "Al", "Al", "As", "As", "As", "Ga", "As", "Ga", "As", "Ga", "As", "Al", "Al", "Al", "As", "As", "As", "Ga", "As", "Ga", "As", "Ga", "As", "As", "As", "As", "Al", "Al", "Al", "Ga", "Ga", "Ga", "As", "As", "As", "As", "As", "As", "Al", "Al", "Al", "Ga", "As", "As", "As", "Pb", "Pb", "Pb", "Pb", "Pb", "Pb", "Pb", "Pb", "Pb", "Pb", "Pb", "Pb", "Pb", "Pb", "Pb", "Pb", "Pb", "Pb", "Pb", "Pb", "Pb", "Pb", "Pb"], "cartesian_positions_angstrom": [[-2.436, 6.311, -17.6], [-4.394, 3.519, -17.235], [-0.848, 1.068, -17.009], [1.65, 3.111, -16.582], [-3.281, 9.509, -15.831], [0.004, 5.437, -14.627], [-4.038, 5.446, -14.488], [2.073, 7.251, -14.298], [-2.041, 7.38, -14.257], [-6.067, 7.289, -14.14], [0.002, 0.229, -13.776], [-1.982, 2.823, -12.111], [-1.99, 8.473, -12.059], [-6.042, 8.553, -12.037], [-0.015, 4.279, -12.063], [-3.994, 9.917, -11.985], [-4.004, 4.202, -12.01], [2.012, 7.087, -10.076], [-6.008, 7.096, -10.05], [-2.015, 7.079, -10.044], [-0.001, 5.668, -10.045], [-4.011, 5.652, -10.03], [-4.008, 11.352, -9.988], [-2.005, 2.827, -8.05], [-2.006, 8.495, -8.035], [-6.022, 8.499, -8.034], [0.001, 4.243, -8.034], [-4.014, 4.235, -8.021], [-4.012, 9.903, -8.01], [-4.015, 5.667, -6.022], [-2.007, 7.089, -6.022], [4.015, 5.667, -6.022], [-6.022, 7.089, -6.022], [0.0, 5.667, -6.022], [-2.007, 1.422, -6.022], [-2.007, 8.5, -4.015], [2.007, 2.833, -4.015], [-2.007, 2.833, -4.015], [-4.015, 4.245, -4.015], [-4.015, 9.911, -4.015], [0.0, 4.245, -4.015], [-4.015, 5.667, -2.007], [-2.007, 7.089, -2.007], [4.015, 5.667, -2.007], [-6.022, 7.089, -2.007], [0.0, 5.667, -2.007], [-2.007, 1.422, -2.007], [-2.007, 8.5, 0.0], [-6.022, 8.5, 0.0], [-2.007, 2.833, 0.0], [-4.015, 4.245, 0.0], [-4.015, 9.911, 0.0], [0.0, 4.245, 0.0], [-4.015, 5.667, 2.007], [-2.007, 7.089, 2.007], [4.015, 5.667, 2.007], [-6.022, 7.089, 2.007], [0.0, 5.667, 2.007], [-2.007, 1.422, 2.007], [-2.007, 8.5, 4.015], [-6.022, 8.5, 4.015], [-2.007, 2.833, 4.015], [-4.015, 4.245, 4.015], [-4.015, 9.911, 4.015], [0.0, 4.245, 4.015], [-4.015, 5.667, 6.022], [-2.007, 7.089, 6.022], [4.015, 5.667, 6.022], [-6.022, 7.089, 6.022], [0.0, 5.667, 6.022], [-2.007, 1.422, 6.022], [0.001, 4.236, 8.01], [-4.017, 9.9, 8.021], [-4.017, 4.243, 8.035], [-6.024, 8.494, 8.035], [-2.01, 2.833, 8.033], [-2.008, 8.492, 8.05], [0.002, 5.686, 9.987], [-4.017, 11.317, 10.03], [-4.02, 5.666, 10.048], [-6.036, 7.076, 10.046], [2.018, 7.096, 10.05], [-2.008, 7.086, 10.076], [-4.01, 9.86, 12.007], [0.014, 4.255, 11.985], [-4.037, 4.278, 12.067], [-2.033, 2.889, 12.035], [-6.015, 8.472, 12.059], [-1.986, 8.48, 12.117], [-0.006, 5.908, 13.771], [1.955, 7.298, 14.141], [-6.056, 7.378, 14.26], [-1.944, 7.262, 14.314], [-4.045, 11.124, 14.465], [-4.005, 5.439, 14.626], [0.744, 3.867, 15.814], [-2.347, 3.121, 16.593], [-0.822, 6.712, 17.052], [-4.361, 9.217, 17.173], [-6.408, 6.324, 17.582], [-1.402, 9.183, 19.118], [2.418, 6.291, 18.744], [-3.428, 6.317, 19.025], [0.493, 3.445, 19.013], [-0.424, 6.294, 20.867], [-4.483, 9.102, 20.775], [-2.449, 3.48, 20.74], [-6.6, 6.322, 20.939], [0.545, 3.447, 22.731], [-3.457, 6.299, 22.546], [2.457, 6.329, 22.54], [-1.442, 9.13, 22.605], [-6.388, 6.307, 24.487], [-2.505, 3.466, 24.419], [-4.392, 9.189, 24.331], [-0.574, 6.321, 24.646]]}, "structure_relaxed_in_r2scan": {"lattice_angstrom": [[4.015, 5.667, 0.0], [-8.029, 5.667, 0.0], [5.106, 0.158, 43.636]], "species": ["Pb", "Pb", "Pb", "Pb", "Pb", "Pb", "Pb", "As", "As", "As", "Ga", "Al", "Al", "Al", "As", "As", "As", "As", "As", "As", "Ga", "Ga", "Ga", "Al", "Al", "Al", "As", "As", "As", "Ga", "As", "Ga", "As", "Ga", "As", "Al", "Al", "Al", "As", "As", "As", "Ga", "As", "Ga", "As", "Ga", "As", "Al", "Al", "Al", "As", "As", "As", "Ga", "As", "Ga", "As", "Ga", "As", "Al", "Al", "Al", "As", "As", "As", "Ga", "As", "Ga", "As", "Ga", "As", "As", "As", "As", "Al", "Al", "Al", "Ga", "Ga", "Ga", "As", "As", "As", "As", "As", "As", "Al", "Al", "Al", "Ga", "As", "As", "As", "Pb", "Pb", "Pb", "Pb", "Pb", "Pb", "Pb", "Pb", "Pb", "Pb", "Pb", "Pb", "Pb", "Pb", "Pb", "Pb", "Pb", "Pb", "Pb", "Pb", "Pb", "Pb", "Pb"], "cartesian_positions_angstrom": [[-2.364, 6.264, -17.54], [-4.279, 3.508, -17.133], [-0.865, 1.137, -16.95], [1.643, 3.082, -16.474], [-3.349, 9.563, -15.934], [-0.012, 5.448, -14.635], [-4.014, 5.467, -14.445], [2.043, 7.281, -14.27], [-2.045, 7.443, -14.299], [-6.097, 7.237, -14.1], [-0.053, 0.187, -13.822], [-1.97, 2.83, -12.082], [-2.002, 8.499, -12.076], [-6.048, 8.542, -12.016], [-0.008, 4.281, -12.048], [-4.014, 9.922, -11.978], [-3.992, 4.202, -11.967], [2.012, 7.085, -10.06], [-6.011, 7.087, -10.034], [-2.013, 7.09, -10.056], [-0.001, 5.677, -10.046], [-4.005, 5.666, -10.015], [-4.012, 11.35, -9.987], [-2.004, 2.831, -8.042], [-2.004, 8.495, -8.038], [-6.026, 8.503, -8.029], [-0.001, 4.254, -8.036], [-4.012, 4.243, -8.019], [-4.011, 9.907, -8.011], [-4.015, 5.667, -6.022], [-2.007, 7.089, -6.022], [4.015, 5.667, -6.022], [-6.022, 7.089, -6.022], [0.0, 5.667, -6.022], [-2.007, 1.422, -6.022], [-2.007, 8.5, -4.015], [2.007, 2.833, -4.015], [-2.007, 2.833, -4.015], [-4.015, 4.245, -4.015], [-4.015, 9.911, -4.015], [0.0, 4.245, -4.015], [-4.015, 5.667, -2.007], [-2.007, 7.089, -2.007], [4.015, 5.667, -2.007], [-6.022, 7.089, -2.007], [0.0, 5.667, -2.007], [-2.007, 1.422, -2.007], [-2.007, 8.5, 0.0], [-6.022, 8.5, 0.0], [-2.007, 2.833, 0.0], [-4.015, 4.245, 0.0], [-4.015, 9.911, 0.0], [0.0, 4.245, 0.0], [-4.015, 5.667, 2.007], [-2.007, 7.089, 2.007], [4.015, 5.667, 2.007], [-6.022, 7.089, 2.007], [0.0, 5.667, 2.007], [-2.007, 1.422, 2.007], [-2.007, 8.5, 4.015], [-6.022, 8.5, 4.015], [-2.007, 2.833, 4.015], [-4.015, 4.245, 4.015], [-4.015, 9.911, 4.015], [0.0, 4.245, 4.015], [-4.015, 5.667, 6.022], [-2.007, 7.089, 6.022], [4.015, 5.667, 6.022], [-6.022, 7.089, 6.022], [0.0, 5.667, 6.022], [-2.007, 1.422, 6.022], [0.004, 4.239, 8.008], [-4.012, 9.906, 8.014], [-4.016, 4.251, 8.031], [-6.019, 8.495, 8.034], [-2.01, 2.836, 8.025], [-2.004, 8.495, 8.041], [0.005, 5.683, 9.979], [-4.006, 11.331, 10.006], [-4.015, 5.67, 10.038], [-6.026, 7.083, 10.045], [2.021, 7.086, 10.028], [-2.003, 7.079, 10.056], [-3.989, 9.856, 11.948], [0.008, 4.252, 11.971], [-4.02, 4.271, 12.033], [-2.028, 2.874, 12.007], [-6.011, 8.49, 12.06], [-1.965, 8.484, 12.082], [-0.051, 5.889, 13.777], [1.943, 7.241, 14.089], [-6.058, 7.408, 14.269], [-1.968, 7.287, 14.282], [-4.02, 11.118, 14.418], [-4.019, 5.44, 14.612], [0.705, 3.889, 15.871], [-2.348, 3.116, 16.466], [-0.805, 6.731, 16.966], [-4.306, 9.259, 17.158], [-6.384, 6.365, 17.467], [-1.356, 9.222, 19.058], [2.386, 6.241, 18.74], [-3.376, 6.344, 19.022], [0.51, 3.398, 19.032], [-0.384, 6.34, 20.839], [-4.548, 9.054, 20.847], [-2.431, 3.561, 20.83], [-6.604, 6.27, 20.927], [0.49, 3.353, 22.872], [-3.356, 6.226, 22.682], [2.406, 6.234, 22.688], [-1.476, 9.149, 22.608], [-6.321, 6.386, 24.578], [-2.621, 3.36, 24.582], [-4.36, 9.355, 24.497], [-0.583, 6.226, 24.818]]}}], "notes_on_the_results": {"notes": ["in cell 1 the two interfaces together are rich in the semiconductor's anions, as the search could choose among a face's endings and add atoms; a real contact with fewer to draw on could have another barrier", "the search could add or remove atoms at the chemical potentials given, as if from a reservoir, and the interface energy includes what that gained; had the two crystals been their only source, with pure elements left over or the alloy's proportions shifted, the same cells would give 0.83 J/m², or less if those elements reacted in turn"]}, "run_times": ["structure search with the learned potential PET-MAD (116 atoms): 348 s on 16 vCPUs (AMD EPYC).", "r²SCAN relaxation in our DFT code (116 atoms): 153 s on 16 vCPUs (AMD EPYC).", "r²SCAN single point in our DFT code (116 atoms): 824 s on 16 vCPUs (AMD EPYC)."]}